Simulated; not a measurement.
{"formula": "CuBr", "space_group": "F-43m", "property": "relaxed structure and ground state", "method": {"name": "revPBE", "program": "dft", "in_general": "The crystal is relaxed with density functional theory in a plane-wave PAW code, using revPBE, a GGA functional, with spin. DFT starts from a learned potential's guess (PET-MAD or PET-OMat) where that lies near the starting structure, and from the starting structure too where the guess goes far. A few collinear magnetic orders are tried wherever a moment survives, and the relaxation keeps the starting symmetry unless such an order lowers it. All this is at 0 K, for perfectly ordered crystals, without zero-point energy, spin–orbit coupling, a Hubbard U or long-range dispersion forces."}, "structure": {"cell": {"a": 5.807}, "sites": [["Cu", "4a", 0, 0, 0], ["Br", "4c", 0.25, 0.25, 0.25]], "relaxed_in": "revPBE", "starting_structure": "a measured one from the Crystallography Open Database", "before_relaxation": {"space_group": "F-43m", "cell": {"a": 5.695}, "sites": [["Cu", "4a", 0, 0, 0], ["Br", "4c", 0.25, 0.25, 0.25]]}}, "values": {"volume_Å3_per_atom": 24.47, "density_g_per_cm3": 4.87, "formation_energy_eV_per_atom": -0.222, "band_gap_eV": 0.48, "least_direct_gap_eV": 0.48, "magnetic_order": "none"}, "measured": ["Measured at an unlisted temperature: a = 5.695 Å (Hull and Keen, Physical Review B, 1994; COD 9013929). The relaxed volume is 6.0% larger."], "notes_on_the_results": {"notes": ["Relaxed CuBr: space group F-43m, 2 atoms in the primitive cell, 24.47 Å³ per atom, 4.87 g/cm³", "Neighbours: Cu has 4 Br at 2.51 Å [CuBr₄ tetrahedron]. Br has 4 Cu at 2.51 Å.", "Formation energy: −0.222 eV per atom, from fcc Cu (space group Fm-3m) and solid Br₂ (space group Cmce).", "Magnetism: no moments. No lower state came from starting with parallel or opposed spins.", "Band gap (revPBE): 0.48 eV, direct, at Γ."]}, "run_times": {"this_calculation": ["revPBE single point, 5 runs: from 1 s (2 atoms, 12×12×12 k-mesh) to 3 s (4 atoms, 108 k-points, spin-polarised, light settings) on 4 vCPUs (Intel Xeon), summing to 8 s.", "revPBE relaxation (2 atoms, 432 k-points, 5 steps): 4 s on 4 vCPUs (Intel Xeon).", "revPBE single point with band energies, 2 runs (2 atoms, 432 k-points): 2 s (bands at 96 k-points) and 3 s (bands at 2 k-points) on 4 vCPUs (Intel Xeon).", "Together these used 68 vCPU-seconds."]}}